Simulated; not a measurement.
{"formula": "Na3Cr2TiTe6", "space_group": "C2/m", "property": "magnetic ordering temperature, exchange couplings and magnons", "method": {"name": "r²SCAN+rVV10 fit to collinear orders' energies, with a classical Monte Carlo", "program": "The DFT code and UppASD 6.0.2", "known_error": "On insulators in our tests, it came within a quarter of the measured ordering temperature for 8 of 17, and was mostly too high."}, "notes": ["These values belong to the calculated collinear order, which may well not be the real one, and another order would have others.", "The couplings are from the energies of collinear orders, with the relaxed crystal held. 23 runs were made, in cells of up to 24 atoms. The k-meshes have 30 to 63 points.", "The Curie–Weiss temperature is much rougher than an ordering temperature, and can have the wrong sign where couplings compete.", "A coupling's neighbours are the number of such pairs that an atom of its first site has, on average.", "For Cr, Mn, Fe and Ni, r²SCAN's couplings are about 1.2 to 2.2 times too strong (judging by Alaei et al., arXiv:2504.15764). Classical spins order too low, which partly hides that in the temperature.", "The values leave out spin–orbit coupling.", "The remaining notes are on the crystal's structure and ground state.", "r²SCAN+rVV10 can choose the wrong magnetic order, or give one to a crystal that really has none."], "caution": "Some of these results are doubtful; see the notes after them.", "values": {"curie_temperature_K": null, "mean_field_temperature_K": null, "curie_weiss_temperature_K": 149, "model_keeps_the_order": null, "magnon_bandwidth_meV": null, "mean_spins_with_what_they_induce_μB": {"Cr": 3.0, "Ti": 1.0}, "chief_couplings": [{"pair": "Cr–Ti", "distance_Å": 4.04, "neighbours": 1, "J_meV": 5.3}, {"pair": "Cr–Ti", "distance_Å": 4.09, "neighbours": 2, "J_meV": 9.2}, {"pair": "Cr–Ti", "distance_Å": 7.7, "neighbours": 2, "J_meV": 0.21}, {"pair": "Cr–Ti", "distance_Å": 8.1, "neighbours": 1, "J_meV": -4.0}, {"pair": "Cr–Cr", "distance_Å": 4.07, "neighbours": 2, "J_meV": 10.4}, {"pair": "Cr–Cr", "distance_Å": 4.07, "neighbours": 1, "J_meV": 8.0}, {"pair": "Cr–Cr", "distance_Å": 7.03, "neighbours": 4, "J_meV": -0.34}, {"pair": "Cr–Cr", "distance_Å": 7.09, "neighbours": 2, "J_meV": -2.4}, {"pair": "Cr–Cr", "distance_Å": 7.68, "neighbours": 2, "J_meV": -0.38}, {"pair": "Cr–Cr", "distance_Å": 7.68, "neighbours": 2, "J_meV": -0.23}, {"pair": "Cr–Cr", "distance_Å": 8.07, "neighbours": 1, "J_meV": 6.3}, {"pair": "Ti–Ti", "distance_Å": 7.03, "neighbours": 4, "J_meV": -0.7}]}, "structure": {"cell": {"a": 7.094, "b": 12.139, "c": 7.682, "beta": 107.63}, "sites": [["Na", "2a", 0, 0, 0], ["Na", "4g", 0, 0.3354, 0], ["Cr", "4h", 0, 0.1675, 0.5], ["Ti", "2d", 0, 0.5, 0.5], ["Te", "4i", 0.2274, 0, 0.7067], ["Te", "8j", 0.2403, 0.3304, 0.708]], "relaxed_in": "r²SCAN+rVV10", "starting_structure": "a calculated one from the Alexandria database"}, "ground_state": {"method": "r²SCAN+rVV10", "program": "dft", "energy_above_hull_meV_per_atom": 20, "magnetic_order": "ferromagnetic", "kind_of_order_is_decided_in_this_method": false}, "notes_on_the_results": {"notes": ["They are fitted to E = −Σ J e·e over pairs of unit vectors, so a positive J favours parallel spins. There are 14 couplings, out to 8.1 Å, which take in those of longer bonds. Of the couplings, 2 are too small to tell from none, and taken as none. The fit misses the energies by 0.18 meV per spin, where those energies span 37 meV per spin.", "All of one atom's couplings add up to: Cr +47.6, Ti +37.2 meV.", "Cooled in UppASD, the model ends in another collinear order, 0.24 meV per spin below this order. That gain is 1.1% of the cooled state's energy. In that state the Cr–Cr pairs at 7.68 Å that are parallel in this order have a mean cosine of −1.00, and the Cr–Ti pairs at 7.70 Å that are parallel in this order have a mean cosine of −1.00. The gain is under twice what the fit misses its own energies by, so it doesn't show which state is really lower.", "In a classical Monte Carlo (UppASD) the cooled state orders at 79 K, against 175 K in mean field. Since that state isn't the collinear order that was calculated, neither of its temperatures is given as a value. In one direction its order has next to no stiffness, since its layers or chains are hardly coupled or since couplings cancel, and a lone layer or chain of such spins never quite orders. So the Monte Carlo's figure is only an estimate: the temperature at which the order spreads across the finite sample that was simulated, or across one of its layers. Whether and where the real crystal orders would depend on its anisotropy and on quantum fluctuations, which are left out.", "With the same couplings, quantum spins that all had one S would have mean-field and Curie–Weiss temperatures (S + 1)/S times as large as these classical ones. But the model's moments differ in size, and if the real spins do too, no such factor holds.", "The remaining notes are on the crystal's structure and ground state.", "The magnetic order is undecided, since the lowest states are too close to rank with confidence.", "The gap depends on the order: in r²SCAN+rVV10 and on the same k-points, another state, with opposed spins and no net moment, has a gap that is 0.14 eV wider.", "Calculated moments can open a gap as narrow as this crystal's in one that is really a metal, as r²SCAN's do in TaSe₂, though a real gap may also be wider."]}, "run_times": {"this_property": ["r²SCAN+rVV10 single point, 23 runs (spin-polarised): from 8 s (12 atoms, 63 k-points) to 2.5 min (24 atoms, 32 k-points) on 16 vCPUs, summing to 12 min.", "UppASD, classical Heisenberg Monte Carlo temperature scan with the model's ground state (3 spins and 28 couplings per cell, supercells of some thousands of spins): 43 s on 16 vCPUs (AMD EPYC).", "Together these used 3.3 vCPU-hours."]}}